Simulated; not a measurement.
{"material": "amorphous SiO₂/largely crystalline HfO₂ with an oxide layer of Sn", "family": "dipole layers between amorphous silica and largely crystalline hafnia", "design": {"dopant": "Sn", "codopant": null, "share": 50}, "added_cations_1e14_per_cm2": {"Sn": 7.26}, "method": "Learned potentials made this structure. NEP89 quenched the two films, and PET-MAD relaxed them, and then, with every mass set to 25 u, melted the middle of the stack at 5000 K, held it at 3200 K for 4.5 ps, cooled it to 1400 K in 9 ps and then to 100 K, and relaxed it. r²SCAN at 500 eV (PAW, Γ point, dipole correction) then relaxed it for up to 12 steps, towards 0.12 eV/Å. Atoms tagged 0 stayed where the potentials put them, and those tagged 2 moved as one body. The undoped stacks' and crystalline oxides' values were calculated beforehand in the DFT code, with the same PAW files. A threshold shift is the vacuum step of a blank, which is the same stack with a layer of HfO₂, less this stack's.", "check_against_measurements": "This method missed its check: for six elements, differences between mean shifts were 0.32 V off, where 0.25 was allowed and predicting no change gives 0.44. That supports a large change's direction, and not its size. The other quantities are unchecked. No measured shift was compared for Sn.", "limits": "There is no silicon channel, gate metal or fixed charge, and the layer was put at the interface by hand. The potentials have no explicit long-range electrostatics. PET-MAD's energies favour large dipoles more than r²SCAN's do, so it probably exaggerates differences between layers. The slab's free faces can set its gap. The melt's height is fixed by an assumed volume for each oxide, which the added thickness mostly repeats.", "note": "This is one small glass. Its step scatters from glass to glass by 0.6 to 1.2 V, depending on the layer, so only the mean of many is a prediction. A state's shares are as the DFT code divides it among the atoms, and another division would give other shares.", "zero_of_the_shifts": "The blank only adds HfO₂ to HfO₂, which should shift nothing, yet its vacuum step lies 0.26 ± 0.05 V from that of the stack with no layer, for an unknown cause. So the zero of these shifts is unsure by about that much, and those from the blank were mostly more negative than the measured ones. This layer's mean shift is negative from the blank and positive from the stack with no layer, so the calculation doesn't show which way it moves a threshold.", "threshold_shift_of_all_cells_V": {"mean": -0.005, "standard_error": 0.066, "cells": 121, "mean_from_the_stack_with_no_layer": 0.246}, "r2SCAN": {"vacuum_step_hafnia_less_silica_eV": -1.782, "slab_gap_eV": 2.538, "highest_filled_state_shares": {"Si": 0.0, "O": 0.95, "Hf": 0.04, "Sn": 0.01}, "lowest_empty_state_shares": {"Si": 0.01, "O": 0.59, "Hf": 0.06, "Sn": 0.34}, "threshold_shift_V": -0.15, "largest_force_left_eV_per_angstrom": 0.1, "dopants": {"Sn": {"effective_coordination_number": 5.0, "oxygen_bond_angstrom": 2.046, "share_of_its_oxygens_on_Si": 0.23, "share_of_its_oxygens_on_Hf": 0.7}}, "Si_O_Si_bridges": 44, "oxygens_on_one_Si": 8, "O_O_bonds": 0}, "structure_from_the_learned_potentials": {"cell_angstrom": [10.5, 10.5, 29.0], "elements": "Si O O O O Si Si O O O Si O Si O O Si Si O Si Si O O O O O O O Si O O Si O O O O O O O Si O Si Si O O Si O Si O O O O Si O O O O Si O O O Si O O Si O O Si O O Si Si Si O Hf Hf O O O O O O O O Hf O Hf O O O O O Hf O Hf O Hf O O O O O Hf Hf O O Hf Hf O O O O O Hf Hf O O O O Hf Hf O O O O Hf Hf O O O O Hf Hf O O Hf Hf O Hf Hf O O O Hf O O Sn O Sn O O O Sn O O O O O O O Sn O Sn Sn O O Sn Sn O", "tags": "000001011011011100101010101100101100001101100101011011011110000110100100221222121111112221212121122121112212111222111122122112111222222112212211111111111111111111111111", "positions_angstrom": [[2.89, 8.423, 5.609], [7.888, 6.806, 5.958], [8.286, 2.009, 6.936], [9.665, 8.575, 5.461], [4.387, 8.602, 5.034], [9.434, 1.316, 12.398], [6.776, 9.222, 8.491], [4.194, 3.541, 9.582], [3.611, 3.908, 12.5], [8.072, 8.752, 7.627], [0.971, 9.628, 13.555], [9.628, 4.275, 10.331], [1.938, 3.24, 6.676], [3.604, 9.227, 11.384], [9.247, 2.445, 13.537], [8.993, 5.691, 9.757], [1.843, 8.073, 8.15], [3.144, 2.26, 6.197], [6.21, 6.953, 10.593], [1.388, 6.0, 6.151], [6.128, 2.048, 10.386], [4.971, 0.527, 5.444], [1.19, 10.226, 10.217], [1.742, 9.541, 5.252], [7.612, 6.138, 10.464], [8.966, 5.626, 8.146], [10.282, 6.526, 10.405], [0.4, 5.105, 11.01], [0.643, 9.047, 7.609], [0.4, 2.81, 6.372], [0.648, 1.214, 9.897], [2.182, 4.626, 5.914], [5.999, 7.986, 11.838], [1.895, 4.711, 10.5], [7.006, 9.18, 5.199], [5.868, 2.868, 5.888], [1.496, 6.551, 7.683], [10.315, 5.756, 5.854], [2.056, 9.045, 10.931], [6.164, 7.874, 9.261], [8.16, 8.385, 6.033], [6.69, 0.662, 11.005], [7.988, 0.812, 11.908], [10.125, 0.452, 5.982], [8.85, 5.644, 6.522], [2.033, 2.037, 10.191], [0.329, 9.528, 6.072], [2.143, 7.985, 9.713], [4.987, 1.571, 7.948], [10.157, 1.759, 11.031], [5.061, 5.805, 10.926], [9.874, 1.693, 6.953], [7.033, 10.3, 9.644], [5.625, 0.038, 12.053], [2.157, 7.042, 5.174], [0.324, 8.756, 14.738], [4.922, 9.112, 12.321], [5.478, 5.59, 13.6], [2.183, 9.834, 17.307], [5.635, 9.435, 7.364], [4.702, 1.822, 6.355], [6.578, 3.609, 8.25], [3.113, 8.473, 7.226], [4.431, 5.333, 12.36], [4.861, 0.773, 15.451], [1.97, 3.516, 8.261], [2.588, 3.47, 9.719], [10.328, 1.296, 8.438], [8.047, 4.34, 6.058], [5.473, 2.694, 9.064], [7.188, 3.207, 6.78], [5.518, 9.542, 5.751], [3.482, 2.16, 22.138], [10.481, 0.69, 23.531], [9.504, 2.851, 15.425], [6.977, 2.16, 22.143], [5.226, 4.647, 23.908], [5.232, 7.089, 23.959], [5.216, 9.032, 20.116], [5.233, 9.897, 23.904], [1.103, 5.657, 17.704], [2.297, 10.379, 14.123], [8.652, 8.687, 20.275], [3.342, 9.83, 19.623], [6.603, 0.988, 18.497], [0.282, 4.748, 19.858], [10.478, 4.688, 21.951], [10.476, 7.411, 22.146], [10.486, 9.939, 21.947], [1.378, 0.715, 19.436], [1.734, 9.894, 23.902], [5.457, 7.59, 18.102], [3.479, 4.689, 21.953], [4.773, 2.783, 18.521], [10.479, 2.163, 22.145], [7.108, 4.912, 19.859], [1.775, 8.957, 20.457], [3.479, 7.409, 22.148], [8.727, 4.648, 23.907], [8.331, 4.464, 15.677], [6.984, 7.407, 22.14], [1.092, 1.227, 17.542], [8.788, 7.478, 18.487], [0.049, 1.0, 15.762], [1.733, 1.836, 23.955], [3.482, 0.69, 23.53], [6.461, 0.357, 16.466], [8.725, 7.092, 23.966], [0.228, 8.099, 18.872], [8.719, 0.761, 20.076], [8.964, 5.926, 19.75], [3.485, 9.934, 21.948], [6.98, 5.941, 23.535], [8.728, 3.278, 22.433], [9.761, 10.474, 17.928], [4.608, 8.718, 13.922], [3.365, 7.608, 18.655], [8.732, 3.473, 20.232], [6.978, 0.692, 23.534], [8.729, 8.527, 22.431], [5.39, 3.545, 20.294], [1.727, 4.644, 23.907], [8.733, 9.9, 23.899], [5.388, 6.273, 19.87], [8.49, 2.126, 18.58], [1.729, 8.525, 22.431], [2.848, 7.818, 15.792], [4.075, 1.072, 19.204], [5.186, 3.4, 16.598], [5.227, 1.841, 23.961], [5.228, 3.28, 22.433], [5.232, 8.526, 22.432], [1.723, 7.086, 23.961], [6.98, 9.937, 21.95], [10.475, 5.94, 23.536], [7.085, 10.038, 19.871], [7.009, 3.613, 18.325], [1.73, 3.278, 22.431], [3.476, 5.939, 23.538], [1.574, 3.424, 20.341], [8.727, 1.84, 23.96], [6.98, 4.685, 21.952], [10.48, 9.878, 19.874], [7.707, 9.753, 15.467], [3.598, 4.551, 18.466], [4.251, 6.787, 14.683], [4.982, 9.278, 17.055], [1.589, 7.675, 17.457], [1.589, 6.146, 20.368], [3.164, 6.326, 12.93], [10.309, 0.132, 13.041], [9.584, 9.656, 15.977], [8.011, 1.828, 16.499], [0.434, 4.96, 12.621], [10.272, 2.875, 17.82], [9.676, 7.754, 16.729], [2.697, 2.402, 17.273], [1.294, 8.646, 12.291], [7.172, 8.761, 18.254], [2.048, 4.572, 13.636], [5.408, 6.482, 16.325], [3.525, 9.814, 15.586], [2.271, 4.272, 16.846], [0.972, 3.745, 15.226], [3.112, 5.148, 15.28], [3.46, 5.767, 20.08], [6.612, 4.746, 16.5], [7.13, 6.17, 18.035]]}, "structure_after_r2SCAN": {"cell_angstrom": [10.5, 10.5, 29.0], "elements": "Si O O O O Si Si O O O Si O Si O O Si Si O Si Si O O O O O O O Si O O Si O O O O O O O Si O Si Si O O Si O Si O O O O Si O O O O Si O O O Si O O Si O O Si O O Si Si Si O Hf Hf O O O O O O O O Hf O Hf O O O O O Hf O Hf O Hf O O O O O Hf Hf O O Hf Hf O O O O O Hf Hf O O O O Hf Hf O O O O Hf Hf O O O O Hf Hf O O Hf Hf O Hf Hf O O O Hf O O Sn O Sn O O O Sn O O O O O O O Sn O Sn Sn O O Sn Sn O", "tags": "000001011011011100101010101100101100001101100101011011011110000110100100221222121111112221212121122121112212111222111122122112111222222112212211111111111111111111111111", "positions_angstrom": [[2.89, 8.423, 5.609], [7.888, 6.806, 5.958], [8.286, 2.009, 6.936], [9.665, 8.575, 5.461], [4.387, 8.602, 5.034], [9.489, 1.463, 12.301], [6.776, 9.222, 8.491], [4.219, 3.578, 9.567], [3.729, 4.01, 12.538], [8.072, 8.752, 7.627], [1.097, 9.861, 13.449], [9.652, 4.395, 10.397], [1.938, 3.24, 6.676], [3.677, 9.327, 11.264], [9.297, 2.656, 13.36], [9.068, 5.791, 9.737], [1.843, 8.073, 8.15], [3.144, 2.26, 6.197], [6.294, 7.014, 10.591], [1.388, 6.0, 6.151], [6.178, 2.107, 10.353], [4.971, 0.527, 5.444], [1.205, 10.242, 10.17], [1.742, 9.541, 5.252], [7.756, 6.334, 10.491], [8.966, 5.626, 8.146], [10.407, 6.615, 10.278], [0.465, 5.219, 10.976], [0.643, 9.047, 7.609], [0.4, 2.81, 6.372], [0.705, 1.239, 9.846], [2.182, 4.626, 5.914], [6.026, 8.056, 11.814], [1.933, 4.687, 10.517], [7.006, 9.18, 5.199], [5.868, 2.868, 5.888], [1.496, 6.551, 7.683], [10.315, 5.756, 5.854], [2.12, 9.103, 10.875], [6.151, 7.89, 9.248], [8.16, 8.385, 6.033], [6.762, 0.731, 10.942], [8.07, 0.899, 11.823], [10.125, 0.452, 5.982], [8.85, 5.644, 6.522], [2.127, 2.006, 10.15], [0.329, 9.528, 6.072], [2.187, 7.996, 9.706], [4.987, 1.571, 7.948], [10.253, 1.886, 10.958], [5.248, 5.787, 10.931], [9.874, 1.693, 6.953], [7.064, 10.322, 9.614], [5.696, 0.138, 11.991], [2.157, 7.042, 5.174], [0.549, 9.078, 14.739], [4.976, 9.23, 12.216], [5.568, 5.738, 13.641], [2.268, 10.215, 17.063], [5.635, 9.435, 7.364], [4.702, 1.822, 6.355], [6.578, 3.609, 8.25], [3.113, 8.473, 7.226], [4.585, 5.41, 12.367], [4.967, 1.082, 15.219], [1.97, 3.516, 8.261], [2.622, 3.468, 9.7], [10.328, 1.296, 8.438], [8.047, 4.34, 6.058], [5.476, 2.708, 9.042], [7.188, 3.207, 6.78], [5.518, 9.542, 5.751], [3.546, 2.59, 21.9], [10.546, 1.12, 23.293], [9.55, 3.184, 15.223], [7.042, 2.589, 21.904], [5.291, 5.077, 23.669], [5.297, 7.518, 23.72], [5.291, 9.42, 19.882], [5.298, 10.326, 23.666], [1.109, 6.032, 17.558], [2.426, 10.689, 13.881], [8.707, 9.112, 20.04], [3.41, 10.234, 19.402], [6.657, 1.423, 18.27], [0.352, 5.227, 19.646], [10.543, 5.118, 21.712], [10.54, 7.841, 21.907], [10.551, 10.369, 21.708], [1.457, 1.1, 19.179], [1.798, 10.324, 23.663], [5.52, 7.984, 17.921], [3.543, 5.118, 21.714], [4.847, 3.162, 18.286], [10.544, 2.592, 21.906], [7.172, 5.317, 19.623], [1.841, 9.366, 20.216], [3.544, 7.839, 21.91], [8.792, 5.077, 23.668], [8.383, 4.818, 15.426], [7.048, 7.837, 21.901], [1.183, 1.573, 17.279], [8.824, 7.89, 18.275], [0.118, 1.333, 15.523], [1.798, 2.265, 23.716], [3.547, 1.119, 23.291], [6.547, 0.692, 16.26], [8.79, 7.522, 23.727], [0.29, 8.473, 18.662], [8.786, 1.173, 19.825], [9.015, 6.351, 19.55], [3.55, 10.364, 21.709], [7.044, 6.371, 23.296], [8.792, 3.707, 22.195], [9.853, 10.813, 17.694], [4.662, 8.925, 13.819], [3.416, 7.975, 18.428], [8.792, 3.887, 19.994], [7.043, 1.122, 23.295], [8.794, 8.957, 22.192], [5.484, 3.942, 20.042], [1.792, 5.074, 23.668], [8.798, 10.33, 23.66], [5.444, 6.666, 19.652], [8.562, 2.546, 18.355], [1.793, 8.955, 22.192], [2.908, 8.136, 15.621], [4.156, 1.466, 18.998], [5.284, 3.728, 16.368], [5.292, 2.27, 23.722], [5.293, 3.709, 22.194], [5.297, 8.955, 22.193], [1.788, 7.516, 23.722], [7.045, 10.367, 21.711], [10.539, 6.37, 23.298], [7.141, 10.468, 19.639], [7.116, 4.044, 18.062], [1.795, 3.707, 22.192], [3.541, 6.369, 23.299], [1.614, 3.863, 20.087], [8.792, 2.27, 23.722], [7.045, 5.115, 21.713], [10.554, 10.276, 19.638], [7.785, 10.101, 15.222], [3.658, 4.943, 18.251], [4.274, 7.036, 14.564], [5.025, 9.652, 16.866], [1.618, 8.062, 17.219], [1.67, 6.591, 20.198], [3.314, 6.472, 12.783], [10.346, 0.269, 12.961], [9.649, 10.01, 15.767], [8.089, 2.168, 16.278], [0.53, 5.239, 12.59], [10.334, 3.219, 17.535], [9.713, 8.098, 16.528], [2.791, 2.762, 17.088], [1.399, 8.769, 12.278], [7.232, 9.208, 18.006], [2.15, 4.767, 13.538], [5.451, 6.831, 16.175], [3.616, 10.132, 15.377], [2.245, 4.615, 16.744], [1.039, 3.996, 15.099], [3.102, 5.468, 15.186], [3.514, 6.187, 19.839], [6.665, 5.114, 16.242], [7.194, 6.591, 17.821]]}, "run_times": ["melt and quench of 2 cells with the learned potential PET-MAD, 64 runs (168 atoms): 2,210 to 6,397 s each on 4 vCPUs (AMD EPYC, Intel Xeon).", "r²SCAN relaxation, 126 runs (168 atoms): 108 to 1,826 s each on 16 vCPUs (AMD EPYC, Intel Xeon).", "HSE06 single point, 4 runs (168 atoms): 455 to 894 s each on 16 vCPUs (AMD EPYC, Intel Xeon)."]}